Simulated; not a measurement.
{"formula": "K2TeAt4", "space_group": "I4/mmm", "property": "electric field gradients and quadrupole couplings", "method": {"name": "r²SCAN+rVV10", "program": "dft", "known_error": "In our tests on 74 crystals, 83 quadrupole couplings of various elements lay typically 10% from the measured ones, and within 25% four times in five, though small ones can be far off."}, "notes": ["The gradients are for atoms at rest. Vzz is the tensor's principal value of largest size. A coupling is the size of eQVzz/h, for the isotope's tabulated quadrupole moment Q (Stone, IAEA, INDC(NDS)-0833, 2021).", "Spin–orbit coupling is left out, which can move the gradients at and beside Te and At. In our tests it moved some heavy elements' by next to nothing, and Bi's in Bi₂Se₃ by over half.", "We haven't compared a gradient at At with measurement, so the known error doesn't cover it.", "The remaining notes are on the crystal's structure and ground state.", "Nearly all the compounds of At from which the hull is built are copies of like elements' compounds, so a missing competing phase is likelier than usual.", "Spin–orbit coupling, left out unless a result names it, is strong in At. In our r²SCAN tests it raised four astatides' formation energies by 0.2 eV per At atom, lowered KAtF₄'s by as much, and narrowed the astatides' gaps by up to 0.9 eV.", "The gap in r²SCAN+rVV10 is typically 20 to 30% too narrow, by our tests."], "values": {"sites": {"K": {"Vzz_1e21_V_per_m2": 0.133, "asymmetry": 0.0, "Vzz_axis": "along c", "isotope": "39K", "quadrupole_coupling_size_MHz": 0.194, "highest_NQR_line_MHz": 0.097}, "Te": {"Vzz_1e21_V_per_m2": -127, "asymmetry": 0.0}, "At": {"Vzz_1e21_V_per_m2": 112, "asymmetry": 0.2}}}, "structure": {"cell": {"a": 8.42, "c": 9.02}, "sites": [["K", "4d", 0, 0.5, 0.25], ["Te", "2a", 0, 0, 0], ["At", "8h", 0.2579, 0.2579, 0]], "relaxed_in": "r²SCAN+rVV10", "starting_structure": "a guess, made by putting other elements into another crystal's structure, with its cell estimated from like compounds, by learned potentials and a fit to DFT's volumes"}, "ground_state": {"method": "r²SCAN+rVV10", "program": "dft", "energy_above_hull_meV_per_atom": 44, "magnetic_order": "none"}, "run_times": {"this_property": ["r²SCAN+rVV10 single point with electric field gradients (7 atoms, 5×5×5 k-mesh): 16 s on 4 vCPUs (Intel Xeon)."]}}